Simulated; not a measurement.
{"formula": "AgNbTeO6", "space_group": "P-31c", "property": "band gap", "method": {"name": "HSE06, without phonons or spin–orbit coupling, but for the values that name the coupling", "program": "dft", "known_error": "In our tests on 25 oxides of early transition metals to which it gave 2 to 4 eV, HSE06 missed the measured gap, mostly an edge of absorption, by 0.4 eV on average, and was usually too wide."}, "notes": ["The change that spin–orbit coupling makes to the gap is from HSE06 made self-consistent with it."], "values": {"band_gap_eV": 2.02, "gap_type": "indirect", "valence_top_at": "M", "conduction_bottom_at": "Γ", "least_direct_gap_eV": 2.18, "least_direct_gap_at": "Γ", "band_gap_with_spin_orbit_eV": 1.99, "least_direct_gap_with_spin_orbit_eV": 2.14}, "structure": {"cell": {"a": 5.298, "c": 10.131}, "sites": [["Ag", "2b", 0, 0, 0], ["Nb", "2c", "1/3", "2/3", 0.25], ["Te", "2d", "2/3", "1/3", 0.25], ["O", "12i", 0.0096, 0.3876, 0.6441]], "relaxed_in": "r²SCAN", "starting_structure": "a calculated one from the Alexandria database"}, "ground_state": {"method": "r²SCAN", "program": "dft", "energy_above_hull_meV_per_atom": 37, "band_gap_eV": 0.88, "band_gap_with_spin_orbit_eV": 0.85, "magnetic_order": "none"}, "run_times": {"this_property": ["HSE06 single point with band energies (18 atoms, 75 k-points, bands at 3 k-points): 46 s on 16 vCPUs (AMD EPYC).", "HSE06 single point (18 atoms, 32 k-points): 15 s on 16 vCPUs (AMD EPYC).", "HSE06+SOC single point (18 atoms, 32 k-points): 94 s on 16 vCPUs (AMD EPYC).", "Together these used 41 vCPU-minutes."]}}